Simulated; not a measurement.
{"material": "amorphous Ge₂₅Se₄₆S₂₉", "nominal_atomic_percent": {"Ge": 25.0, "S": 29.0, "Se": 46.0}, "how_its_cells_were_made": "A learned potential (a NEP) cooled 6 melts of about 100 atoms (starting temperature 1200 K) at 0.7 K/ps, under 0.3 GPa, and another, PET-MAD, annealed them. VASP, in r²SCAN+rVV10 without spin, then relaxed each glass's atoms and volume at 0 K. The melts were cooled under a load, which was chosen to bring six trial glasses near their measured densities. So fast a quench leaves more disorder than a real glass has, and the composition may really crystallise or unmix.", "cell": "Number 2 of 6. One cell's values scatter about the glass's.", "atoms_in_the_cell": {"Ge": 25, "S": 29, "Se": 46}, "structure": {"method": "A learned potential's quench, last relaxed in r²SCAN+rVV10 by our DFT code.", "cubic_cell_side_angstrom": 14.432, "positions_angstrom": {"Ge": [[3.0, 14.28, 10.99], [11.3, 9.9, 9.86], [2.3, 10.42, 11.64], [13.5, 0.25, 0.11], [5.57, 2.96, 1.71], [3.28, 6.83, 4.51], [5.3, 1.52, 12.94], [7.62, 10.5, 0.55], [2.86, 4.07, 3.44], [4.93, 9.52, 12.79], [1.86, 12.79, 5.18], [3.35, 10.01, 6.05], [4.79, 0.02, 3.71], [13.72, 11.08, 7.79], [10.8, 6.52, 5.66], [5.75, 9.55, 3.44], [7.93, 14.34, 4.95], [7.18, 4.66, 13.75], [1.51, 0.85, 3.0], [10.35, 12.29, 7.28], [4.47, 3.3, 9.85], [11.94, 2.09, 5.77], [14.21, 8.05, 9.61], [11.29, 1.41, 8.5], [10.82, 12.54, 14.12]], "S": [[1.93, 10.69, 4.47], [14.18, 1.0, 12.53], [6.34, 2.76, 6.92], [7.44, 6.17, 6.16], [11.33, 0.57, 4.22], [3.27, 0.63, 13.08], [10.19, 2.66, 7.04], [11.97, 7.77, 9.74], [4.46, 4.95, 4.73], [9.81, 12.11, 12.15], [0.55, 5.96, 9.45], [0.22, 13.83, 4.13], [2.06, 2.31, 4.56], [3.26, 14.19, 2.09], [9.81, 5.62, 3.87], [13.21, 1.16, 7.4], [14.42, 6.51, 0.47], [3.45, 3.59, 1.33], [11.25, 0.24, 0.21], [8.1, 8.4, 1.24], [12.9, 11.45, 9.8], [9.06, 3.66, 13.0], [4.15, 9.65, 10.66], [0.11, 9.05, 7.6], [14.15, 12.65, 0.73], [13.27, 8.72, 4.34], [2.97, 11.17, 8.0], [6.65, 13.32, 3.37], [6.31, 1.24, 0.49]], "Se": [[9.29, 11.99, 1.42], [5.61, 10.52, 5.59], [2.36, 6.03, 10.75], [8.23, 4.49, 5.0], [5.53, 11.01, 1.57], [13.0, 3.86, 4.64], [12.88, 6.57, 13.34], [9.35, 1.39, 3.69], [6.71, 0.52, 6.93], [12.92, 11.45, 13.75], [5.3, 3.85, 12.49], [5.07, 13.32, 10.37], [0.31, 8.62, 1.13], [0.4, 8.98, 11.7], [3.97, 8.18, 2.73], [6.57, 0.5, 11.21], [9.21, 6.54, 7.46], [7.28, 6.84, 12.79], [9.57, 10.3, 8.31], [1.31, 12.58, 7.62], [11.41, 2.2, 10.71], [3.35, 2.06, 8.03], [6.97, 10.72, 12.7], [3.06, 10.49, 13.87], [7.03, 4.82, 1.68], [10.09, 13.86, 9.0], [12.4, 12.01, 6.1], [12.85, 5.46, 6.33], [3.14, 7.75, 6.67], [10.92, 6.29, 0.18], [10.46, 4.0, 0.24], [1.76, 1.37, 9.61], [11.33, 8.82, 5.33], [5.74, 2.2, 3.94], [1.32, 5.86, 3.55], [10.5, 9.99, 12.1], [5.08, 7.32, 13.59], [8.0, 8.82, 3.4], [4.2, 5.72, 9.37], [3.87, 13.86, 5.81], [0.04, 1.93, 1.5], [6.83, 3.46, 8.91], [12.83, 9.35, 2.21], [1.38, 12.51, 11.01], [8.9, 12.21, 5.42], [12.62, 0.2, 11.23]]}}, "density": {"method": "The volume that VASP's r²SCAN+rVV10 gave after the learned potential's quench.", "known_error": "It was about 4% under the measured density in 32 chalcogenide glasses and films.", "g_per_cm3": 3.52}, "thermal_conductivity": {"method": "Calculated by the harmonic theory of Allen and Feldman, in r²SCAN+rVV10 without spin, by our plane-wave PAW DFT code. That relaxed the cell's atoms again at its volume, to 0.003 eV/Å, and found its force constants by perturbation theory, at 300 eV and Γ. They were interpolated to 4×4×4 wavevectors, with the long-ranged forces of the Born charges. A mode's diffusivity sums its couplings to the others by the heat flux, and we gave that sum's delta function a Gaussian's standard deviation of 0.49 meV, which is four spacings of the lower half of the modes. The modes have Bose–Einstein statistics, and the structure is frozen at every temperature. Anharmonicity, the long free paths of sound waves, any electrons' heat and a film's interfaces are left out.", "known_error": "It usually reads low, and it failed its check on changes. For about 35 chalcogenide glasses and films at room temperature, it gave a median of about 0.75 of the measured value, and 0.6 to 1.15 for eight in ten. Most bulk selenides read about 0.7, as did Ge₂Sb₂Te₅, the best-measured film, while one laboratory's films and two Te-rich glasses mostly read high. It followed the changes among bulk Ge–Ga–Se glasses, but among like tellurides it did worse than assuming none. Other temperatures are unchecked, and many such glasses soften or crystallise below 600 K.", "at_300_k_w_per_m_k": 0.143, "along_x_y_and_z_at_300_k_w_per_m_k": [0.147, 0.156, 0.126], "by_temperature_w_per_m_k": {"100 K": 0.126, "150 K": 0.135, "200 K": 0.139, "250 K": 0.141, "300 K": 0.143, "400 K": 0.144, "500 K": 0.145, "600 K": 0.145}}, "dielectric_response": {"method": "Perturbation theory in r²SCAN+rVV10 by our DFT code, on one shifted k-point, with the ions' part from the harmonic modes at Γ. One soft mode can dominate that part in a cell.", "known_error": "These weren't checked against measurements, and defect levels in a quenched cell's gap can inflate them. In 99 chalcogenide cells the electronic constant was a median 6% above that of a method in VASP, and the static one 9%.", "electronic_dielectric_constant": 5.61, "static_dielectric_constant": 7.46, "mean_born_charges_e": {"Ge": 2.42, "S": -1.04, "Se": -0.66}}, "run_times": ["r²SCAN+rVV10 relaxation, perturbation theory with a field and Allen–Feldman sums in our DFT code (100 atoms): 918 s on 16 vCPUs (AMD EPYC)."]}